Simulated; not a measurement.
{"series": "Ions by the loss of F from NbOFₙ, in the gas", "what_changes": "the number of F ligands, n", "about": "These values are gathered from the members' own records, and the series may have further members that aren't given here. A pair of members is compared in the methods that have both. The methods disagree on it if two put it in opposite orders, each by more than any stated margin, and it's otherwise too close to tell if one is within that margin. Signs are counted likewise. A percentage is null where the mean size is within the margin. Agreement between methods doesn't show that they're right.", "quantities": [{"quantity": "the threshold at 0 K of dissociative attachment, with the electron on what is lost, in eV", "methods_and_checks": ["A threshold is the least energy that an electron has to bring for the parts at rest, with no barrier or resonance calculated, and a negative one means that the step gives out energy. Single points in PySCF, in a triple-zeta basis with diffuse functions (quadruple zeta for CCSD(T)), on ωB97X-D3(BJ) structures, with a shared spin–orbit shift and, unless the value is vertical, zero-point energy. A member may never have been made. Each ion has the lowest form that any start reached. Other isomers weren't searched for, and may lie lower. Thresholds of attachment aren't checked against measurements."], "members": [{"member": "e⁻ + NbOF → NbO + F⁻", "ωB97M-V": 2.52, "PBE0-D3(BJ)": 2.41, "r²SCAN-D4": 2.56, "B2GP-PLYP-D3(BJ)": 2.44, "CCSD(T)": 2.43}, {"member": "e⁻ + NbOF2 → NbOF + F⁻", "ωB97M-V": 3.02, "PBE0-D3(BJ)": 3.0, "r²SCAN-D4": 3.11, "B2GP-PLYP-D3(BJ)": 3.03, "CCSD(T)": 3.09}, {"member": "e⁻ + NbOF3 → NbOF2 + F⁻", "ωB97M-V": 2.84, "PBE0-D3(BJ)": 2.89, "r²SCAN-D4": 3.02, "B2GP-PLYP-D3(BJ)": 2.86, "CCSD(T)": 2.87}], "agreement": {"margin": 0.05, "all methods": {"on_each_member's_sign": {"agree": 3, "disagree": 0}, "on_each_pair's_order": {"agree": 3, "disagree": 0}}, "PBE0-D3(BJ) against ωB97M-V": {"on_each_member's_sign": {"agree": 3, "disagree": 0}, "on_each_pair's_order": {"agree": 3, "disagree": 0}, "mean_difference": -0.0267, "mean_absolute_difference_as_percent_of_the_mean_size": 2.1, "mean_absolute_difference_in_changes_between_members_as_percent_of_their_mean_size": 32.0}, "r²SCAN-D4 against ωB97M-V": {"on_each_member's_sign": {"agree": 3, "disagree": 0}, "on_each_pair's_order": {"agree": 3, "disagree": 0}, "mean_difference": 0.103, "mean_absolute_difference_as_percent_of_the_mean_size": 3.7, "mean_absolute_difference_in_changes_between_members_as_percent_of_their_mean_size": 28.0}, "B2GP-PLYP-D3(BJ) against ωB97M-V": {"on_each_member's_sign": {"agree": 3, "disagree": 0}, "on_each_pair's_order": {"agree": 3, "disagree": 0}, "mean_difference": -0.0167, "mean_absolute_difference_as_percent_of_the_mean_size": 1.3, "mean_absolute_difference_in_changes_between_members_as_percent_of_their_mean_size": 20.0}, "CCSD(T) against ωB97M-V": {"on_each_member's_sign": {"agree": 3, "disagree": 0}, "on_each_pair's_order": {"agree": 3, "disagree": 0}, "mean_difference": 0.00333, "mean_absolute_difference_as_percent_of_the_mean_size": 2.3, "mean_absolute_difference_in_changes_between_members_as_percent_of_their_mean_size": 32.0}}}, {"quantity": "the threshold at 0 K of dissociative ionisation, in eV", "methods_and_checks": ["A threshold is the least energy that an electron has to bring for the parts at rest, with no barrier or resonance calculated, and a negative one means that the step gives out energy. Single points in PySCF, in a triple-zeta basis with diffuse functions (quadruple zeta for CCSD(T)), on ωB97X-D3(BJ) structures, with a shared spin–orbit shift and, unless the value is vertical, zero-point energy. A member may never have been made. Each ion has the lowest form that any start reached. Other isomers weren't searched for, and may lie lower. The check that follows covers only the members that are marked as within it. On 16 measured thresholds of dissociative ionisation (of halomethanes, three hydrides and three carbonyls), ωB97M-V is off by a mean of 0.25 eV (2.1%), which passes the limit of 3% that was set beforehand, as do its trends."], "members": [{"member": "e⁻ + NbOF → NbO⁺ + F + 2 e⁻", "ωB97M-V": 12.83, "PBE0-D3(BJ)": 12.89, "r²SCAN-D4": 13.32, "B2GP-PLYP-D3(BJ)": 12.9, "CCSD(T)": 12.96}, {"member": "e⁻ + NbOF2 → NbOF⁺ + F + 2 e⁻", "ωB97M-V": 14.28, "PBE0-D3(BJ)": 14.26, "r²SCAN-D4": 14.48, "B2GP-PLYP-D3(BJ)": 14.31, "CCSD(T)": 14.41}, {"member": "e⁻ + NbOF3 → NbOF2⁺ + F + 2 e⁻", "ωB97M-V": 15.01, "PBE0-D3(BJ)": 14.93, "r²SCAN-D4": 15.03, "B2GP-PLYP-D3(BJ)": 14.96, "CCSD(T)": 15.03}], "agreement": {"margin": 0.05, "all methods": {"on_each_member's_sign": {"agree": 3, "disagree": 0}, "on_each_pair's_order": {"agree": 3, "disagree": 0}}, "PBE0-D3(BJ) against ωB97M-V": {"on_each_member's_sign": {"agree": 3, "disagree": 0}, "on_each_pair's_order": {"agree": 3, "disagree": 0}, "mean_difference": -0.0133, "mean_absolute_difference_as_percent_of_the_mean_size": 0.4, "mean_absolute_difference_in_changes_between_members_as_percent_of_their_mean_size": 6.4}, "r²SCAN-D4 against ωB97M-V": {"on_each_member's_sign": {"agree": 3, "disagree": 0}, "on_each_pair's_order": {"agree": 3, "disagree": 0}, "mean_difference": 0.237, "mean_absolute_difference_as_percent_of_the_mean_size": 1.7, "mean_absolute_difference_in_changes_between_members_as_percent_of_their_mean_size": 21.6}, "B2GP-PLYP-D3(BJ) against ωB97M-V": {"on_each_member's_sign": {"agree": 3, "disagree": 0}, "on_each_pair's_order": {"agree": 3, "disagree": 0}, "mean_difference": 0.0167, "mean_absolute_difference_as_percent_of_the_mean_size": 0.4, "mean_absolute_difference_in_changes_between_members_as_percent_of_their_mean_size": 5.5}, "CCSD(T) against ωB97M-V": {"on_each_member's_sign": {"agree": 3, "disagree": 0}, "on_each_pair's_order": {"agree": 3, "disagree": 0}, "mean_difference": 0.0933, "mean_absolute_difference_as_percent_of_the_mean_size": 0.7, "mean_absolute_difference_in_changes_between_members_as_percent_of_their_mean_size": 5.0}}}, {"quantity": "the threshold at 0 K of dissociative attachment, with the electron on what remains, in eV", "methods_and_checks": ["A threshold is the least energy that an electron has to bring for the parts at rest, with no barrier or resonance calculated, and a negative one means that the step gives out energy. Single points in PySCF, in a triple-zeta basis with diffuse functions (quadruple zeta for CCSD(T)), on ωB97X-D3(BJ) structures, with a shared spin–orbit shift and, unless the value is vertical, zero-point energy. A member may never have been made. Each ion has the lowest form that any start reached. Other isomers weren't searched for, and may lie lower. Thresholds of attachment aren't checked against measurements."], "members": [{"member": "e⁻ + NbOF → NbO⁻ + F", "note": "In the reference determinant of B2GP-PLYP-D3(BJ), NbO⁻ is a mixture of spins (⟨S²⟩ is 2.24, against 2.00 for a pure triplet), which makes B2GP-PLYP-D3(BJ) less sure.", "ωB97M-V": 4.7, "PBE0-D3(BJ)": 4.7, "r²SCAN-D4": 4.98, "B2GP-PLYP-D3(BJ)": 4.77, "CCSD(T)": 4.51}, {"member": "e⁻ + NbOF2 → NbOF⁻ + F", "note": "The doublet of NbOF⁻ lies too close to its quartet to be sure of its spin.", "ωB97M-V": 4.96, "PBE0-D3(BJ)": 4.78, "r²SCAN-D4": 5.01, "B2GP-PLYP-D3(BJ)": 5.05, "CCSD(T)": 4.97}, {"member": "e⁻ + NbOF3 → NbOF2⁻ + F", "ωB97M-V": 4.58, "PBE0-D3(BJ)": 4.68, "r²SCAN-D4": 4.95, "B2GP-PLYP-D3(BJ)": 4.68, "CCSD(T)": 4.57}], "agreement": {"margin": 0.05, "all methods": {"on_each_member's_sign": {"agree": 3, "disagree": 0}, "on_each_pair's_order": {"agree": 1, "disagree": 1, "too_close_to_tell": 1}}, "PBE0-D3(BJ) against ωB97M-V": {"on_each_member's_sign": {"agree": 3, "disagree": 0}, "on_each_pair's_order": {"agree": 2, "disagree": 0, "too_close_to_tell": 1}, "mean_difference": -0.0267, "mean_absolute_difference_as_percent_of_the_mean_size": 2.0, "mean_absolute_difference_in_changes_between_members_as_percent_of_their_mean_size": 73.7}, "r²SCAN-D4 against ωB97M-V": {"on_each_member's_sign": {"agree": 3, "disagree": 0}, "on_each_pair's_order": {"agree": 1, "disagree": 0, "too_close_to_tell": 2}, "mean_difference": 0.233, "mean_absolute_difference_as_percent_of_the_mean_size": 4.9, "mean_absolute_difference_in_changes_between_members_as_percent_of_their_mean_size": 84.2}, "B2GP-PLYP-D3(BJ) against ωB97M-V": {"on_each_member's_sign": {"agree": 3, "disagree": 0}, "on_each_pair's_order": {"agree": 3, "disagree": 0}, "mean_difference": 0.0867, "mean_absolute_difference_as_percent_of_the_mean_size": 1.8, "mean_absolute_difference_in_changes_between_members_as_percent_of_their_mean_size": 7.9}, "CCSD(T) against ωB97M-V": {"on_each_member's_sign": {"agree": 3, "disagree": 0}, "on_each_pair's_order": {"agree": 2, "disagree": 1}, "mean_difference": -0.0633, "mean_absolute_difference_as_percent_of_the_mean_size": 1.5, "mean_absolute_difference_in_changes_between_members_as_percent_of_their_mean_size": 52.6}}}]}